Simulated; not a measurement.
{"material": "amorphous SiO₂/largely crystalline HfO₂ with an oxide layer of 75% Dy and 25% Ce", "family": "dipole layers between amorphous silica and largely crystalline hafnia", "design": {"dopant": "Ce", "codopant": "Dy", "share": 75}, "added_cations_1e14_per_cm2": {"Ce": 1.81, "Dy": 5.44}, "method": "Learned potentials made this structure. NEP89 quenched the two films, and PET-MAD relaxed them, and then, with every mass set to 25 u, melted the middle of the stack at 5000 K, held it at 3200 K for 4.5 ps, cooled it to 1400 K in 9 ps and then to 100 K, and relaxed it. r²SCAN in our DFT code at 500 eV (PAW, Γ point, dipole correction) then relaxed it for up to 12 steps, towards 0.12 eV/Å. Atoms tagged 0 stayed where the potentials put them, and those tagged 2 moved as one body. The undoped stacks' and crystalline oxides' values were calculated beforehand in our DFT code, with the same PAW files. A threshold shift is the vacuum step of a blank, which is the same stack with a layer of HfO₂, less this stack's. The learned potential is poor for open 4f shells, so it melted Y in place of Dy, and only the DFT relaxation tells the two apart. There Dy is trivalent, with its 4f electrons held in the core, so their levels are left out of the gap.", "check_against_measurements": "This method missed its check: for six elements, differences between mean shifts were 0.32 V off, where 0.25 was allowed and predicting no change gives 0.44. That supports a large change's direction, and not its size. The other quantities are unchecked. No measured shift was compared for Ce. Measured with Dy alone, in other stacks: about −0.25 V from a 1 nm cap, of which an unknown share reached the interface (Van Elshocht et al., Journal of Vacuum Science and Technology B 27, 209, 2009).", "limits": "There is no silicon channel, gate metal or fixed charge, and the layer was put at the interface by hand. The potentials have no explicit long-range electrostatics. PET-MAD's energies favour large dipoles more than r²SCAN's do, so it probably exaggerates differences between layers. The slab's free faces can set its gap. The melt's height is fixed by an assumed volume for each oxide, which the added thickness mostly repeats.", "note": "This is one small glass. Its step scatters from glass to glass by 0.6 to 1.2 V, depending on the layer, so only the mean of many is a prediction. A state's shares are as our DFT code divides it among the atoms, and another division would give other shares.", "caution": "Some of these results are doubtful; see the notes after them.", "zero_of_the_shifts": "The blank only adds HfO₂ to HfO₂, which should shift nothing, yet its vacuum step lies 0.26 ± 0.05 V from that of the stack with no layer, for an unknown cause. So the zero of these shifts is unsure by about that much, and those from the blank were mostly more negative than the measured ones.", "threshold_shift_of_all_cells_V": {"mean": -0.515, "standard_error": 0.065, "cells": 123, "mean_from_the_stack_with_no_layer": -0.246}, "r2SCAN": {"vacuum_step_hafnia_less_silica_eV": -0.754, "slab_gap_eV": 1.505, "highest_filled_state_shares": {"Si": 0.0, "O": 0.95, "Hf": 0.05, "Dy": 0.0, "Ce": 0.0}, "lowest_empty_state_shares": {"Si": 0.0, "O": 0.03, "Hf": 0.0, "Dy": 0.0, "Ce": 0.96}, "threshold_shift_V": -1.267, "largest_force_left_eV_per_angstrom": 0.1, "dopants": {"Ce": {"effective_coordination_number": 4.42, "oxygen_bond_angstrom": 2.215, "share_of_its_oxygens_on_Si": 0.4, "share_of_its_oxygens_on_Hf": 0.6}, "Dy": {"effective_coordination_number": 5.14, "oxygen_bond_angstrom": 2.262, "share_of_its_oxygens_on_Si": 0.32, "share_of_its_oxygens_on_Hf": 0.64}}, "Si_O_Si_bridges": 41, "oxygens_on_one_Si": 14, "O_O_bonds": 0}, "structure_from_the_learned_potentials": {"cell_angstrom": [10.5, 10.5, 29.0], "elements": "Si O Si O Si O Si Si O O O Si O Si O O O Si O O O O Si O Si O O O O Si O O O O O O Si Si Si Si Si O O O O O Si O O O O O O O O O Si O O O Si Si O O O Si O Si O O Si Si O O Hf Hf O O Hf O Hf O O O O Hf Hf O Hf O Hf O O Hf O O O O O Hf O Hf O O O O Hf O O O O Hf O O Hf O O Hf Hf O O Hf O Hf Hf O Hf O O O Hf O O O Hf O O O O O O Hf Hf O O Dy O Dy O O Dy O Ce O O Dy Dy Dy O O O O O O Ce", "tags": "010100001111110111111101100110010010111010000111100000100001010011010010121221122121122112221112211121211111221211112211122212121221221222121222111111111111111111111", "positions_angstrom": [[3.743, 9.258, 7.197], [5.566, 3.595, 10.716], [0.996, 9.025, 6.355], [0.773, 2.084, 10.688], [5.669, 6.847, 7.363], [3.729, 0.395, 7.41], [1.188, 6.043, 6.036], [9.689, 3.949, 5.804], [5.317, 9.55, 11.984], [8.492, 2.822, 19.095], [8.161, 9.078, 13.691], [8.686, 1.502, 9.243], [1.59, 7.553, 10.257], [1.313, 3.6, 10.751], [6.398, 7.084, 8.788], [0.657, 2.466, 14.211], [6.619, 1.288, 12.341], [10.065, 1.283, 13.958], [0.408, 4.505, 9.753], [9.213, 0.481, 10.379], [4.316, 0.785, 13.547], [3.765, 5.0, 17.824], [3.985, 4.706, 6.157], [10.462, 4.966, 14.688], [5.127, 0.654, 12.153], [5.349, 4.508, 5.231], [6.988, 3.467, 7.065], [8.267, 2.903, 10.032], [4.721, 5.758, 15.234], [10.188, 5.199, 8.47], [9.614, 4.097, 7.432], [3.08, 6.69, 12.406], [8.946, 6.193, 8.754], [3.477, 3.138, 6.396], [1.098, 4.156, 12.247], [4.702, 2.614, 8.477], [7.104, 2.428, 13.422], [1.046, 4.06, 13.885], [4.341, 2.738, 10.063], [4.295, 1.884, 7.093], [7.201, 3.814, 10.874], [2.595, 9.152, 6.047], [4.532, 5.652, 7.407], [8.241, 4.316, 5.099], [0.747, 9.041, 7.966], [2.927, 3.529, 10.356], [1.722, 7.432, 11.892], [7.944, 7.872, 10.7], [1.939, 8.982, 12.54], [8.18, 1.117, 6.061], [0.695, 7.567, 5.688], [9.844, 1.242, 8.07], [0.072, 10.287, 5.867], [0.232, 5.026, 5.218], [1.282, 10.109, 10.216], [2.716, 5.594, 5.632], [6.854, 4.629, 5.914], [5.634, 1.477, 6.28], [7.288, 1.22, 8.472], [7.43, 3.725, 12.485], [9.772, 1.103, 6.419], [0.239, 0.591, 10.964], [5.046, 8.304, 6.86], [3.22, 8.6, 8.59], [7.364, 5.351, 10.534], [7.698, 6.667, 9.675], [6.85, 6.189, 6.423], [1.714, 8.828, 9.272], [0.929, 5.877, 7.647], [10.278, 2.436, 5.62], [5.214, 8.572, 16.897], [7.044, 1.832, 6.975], [7.998, 4.358, 16.415], [3.126, 3.012, 21.888], [5.577, 10.066, 19.779], [1.877, 6.504, 23.475], [5.98, 4.759, 23.898], [7.105, 4.806, 20.419], [6.938, 8.371, 12.332], [0.73, 4.755, 23.901], [1.878, 3.007, 23.475], [7.193, 8.693, 19.797], [8.375, 3.006, 21.889], [4.665, 1.468, 20.14], [6.793, 1.095, 16.204], [9.789, 8.254, 22.37], [7.127, 3.007, 23.475], [2.058, 7.909, 14.998], [0.092, 2.859, 19.379], [0.733, 8.255, 23.895], [4.54, 8.259, 22.37], [5.654, 10.008, 22.085], [10.231, 2.542, 17.377], [8.057, 2.427, 17.203], [0.751, 5.814, 17.235], [0.732, 1.257, 23.898], [8.374, 6.51, 21.888], [2.955, 0.148, 15.523], [2.527, 4.454, 14.403], [7.634, 6.595, 19.831], [3.173, 4.76, 23.847], [3.96, 6.451, 19.398], [0.403, 6.503, 22.085], [3.726, 2.216, 17.011], [6.644, 7.811, 16.752], [6.17, 3.209, 18.115], [8.738, 10.084, 19.615], [9.336, 7.621, 15.658], [0.405, 3.007, 22.084], [3.124, 10.006, 21.887], [10.197, 0.161, 15.122], [9.79, 4.755, 22.372], [5.168, 9.886, 17.883], [7.148, 0.837, 19.991], [6.708, 2.953, 20.048], [8.989, 6.339, 18.37], [8.424, 1.26, 23.846], [1.876, 10.005, 23.472], [9.508, 5.78, 16.265], [1.656, 4.31, 19.243], [4.013, 7.562, 17.306], [9.79, 1.257, 22.371], [5.982, 1.257, 23.9], [7.126, 6.508, 23.474], [3.439, 3.171, 18.913], [3.174, 8.257, 23.845], [0.463, 6.064, 19.202], [3.174, 1.259, 23.84], [10.021, 8.409, 20.182], [8.421, 4.758, 23.843], [4.54, 4.758, 22.371], [5.258, 9.441, 15.447], [8.425, 8.258, 23.847], [8.374, 10.008, 21.889], [4.837, 1.219, 15.605], [5.654, 3.007, 22.086], [3.125, 6.507, 21.888], [5.983, 8.26, 23.898], [1.281, 9.848, 17.99], [0.401, 10.006, 22.085], [2.033, 7.27, 19.441], [4.542, 1.257, 22.369], [7.128, 10.007, 23.476], [5.653, 6.509, 22.084], [1.898, 1.822, 19.016], [4.534, 5.256, 13.221], [8.69, 0.084, 17.725], [10.476, 8.54, 13.98], [10.476, 0.437, 12.587], [4.354, 1.32, 10.873], [7.901, 9.475, 15.927], [0.314, 7.03, 12.53], [3.53, 8.934, 13.955], [9.938, 4.715, 20.288], [4.383, 8.408, 20.252], [5.923, 5.312, 16.96], [1.654, 9.393, 19.987], [2.686, 6.036, 16.07], [10.082, 1.036, 20.265], [5.902, 6.451, 18.871], [5.869, 2.786, 14.415], [8.55, 1.924, 14.026], [4.339, 4.599, 20.247], [5.952, 6.882, 12.963], [1.491, 0.955, 16.819]]}, "structure_after_r2SCAN": {"cell_angstrom": [10.5, 10.5, 29.0], "elements": "Si O Si O Si O Si Si O O O Si O Si O O O Si O O O O Si O Si O O O O Si O O O O O O Si Si Si Si Si O O O O O Si O O O O O O O O O Si O O O Si Si O O O Si O Si O O Si Si O O Hf Hf O O Hf O Hf O O O O Hf Hf O Hf O Hf O O Hf O O O O O Hf O Hf O O O O Hf O O O O Hf O O Hf O O Hf Hf O O Hf O Hf Hf O Hf O O O Hf O O O Hf O O O O O O Hf Hf O O Dy O Dy O O Dy O Ce O O Dy Dy Dy O O O O O O Ce", "tags": "010100001111110111111101100110010010111010000111100000100001010011010010121221122121122112221112211121211111221211112211122212121221221222121222111111111111111111111", "positions_angstrom": [[3.743, 9.258, 7.197], [5.593, 3.562, 10.79], [0.996, 9.025, 6.355], [0.784, 1.987, 10.377], [5.669, 6.847, 7.363], [3.729, 0.395, 7.41], [1.188, 6.043, 6.036], [9.689, 3.949, 5.804], [5.562, 9.502, 11.815], [8.848, 2.21, 18.798], [8.443, 8.759, 13.609], [8.693, 1.462, 9.242], [1.537, 7.413, 10.099], [1.324, 3.481, 10.634], [6.398, 7.084, 8.788], [0.972, 2.176, 14.156], [6.821, 1.234, 12.296], [10.325, 1.06, 13.865], [0.442, 4.483, 9.716], [9.226, 0.384, 10.318], [4.576, 0.611, 13.508], [4.055, 4.44, 17.528], [3.985, 4.706, 6.157], [10.839, 4.692, 14.633], [5.338, 0.573, 12.092], [5.349, 4.508, 5.231], [6.988, 3.467, 7.065], [8.3, 2.85, 10.066], [4.942, 5.359, 14.935], [10.188, 5.199, 8.47], [9.614, 4.097, 7.432], [3.141, 6.382, 12.054], [8.946, 6.193, 8.754], [3.477, 3.138, 6.396], [1.025, 3.863, 12.152], [4.702, 2.614, 8.477], [7.353, 2.288, 13.447], [1.292, 3.75, 13.745], [4.393, 2.684, 10.074], [4.295, 1.884, 7.093], [7.255, 3.759, 10.923], [2.595, 9.152, 6.047], [4.532, 5.652, 7.407], [8.241, 4.316, 5.099], [0.747, 9.041, 7.966], [2.964, 3.434, 10.353], [1.783, 7.189, 11.708], [8.017, 7.803, 10.678], [2.064, 8.694, 12.413], [8.18, 1.117, 6.061], [0.695, 7.567, 5.688], [9.844, 1.242, 8.07], [0.072, 10.287, 5.867], [0.232, 5.026, 5.218], [1.356, 10.014, 10.193], [2.716, 5.594, 5.632], [6.854, 4.629, 5.914], [5.634, 1.477, 6.28], [7.288, 1.22, 8.472], [7.513, 3.656, 12.534], [9.772, 1.103, 6.419], [0.283, 0.522, 10.823], [5.046, 8.304, 6.86], [3.22, 8.6, 8.59], [7.364, 5.295, 10.532], [7.689, 6.618, 9.665], [6.85, 6.189, 6.423], [1.718, 8.753, 9.238], [0.929, 5.877, 7.647], [10.278, 2.436, 5.62], [5.53, 7.938, 16.562], [7.044, 1.832, 6.975], [8.362, 3.909, 16.202], [3.576, 2.341, 21.597], [6.035, 9.398, 19.498], [2.327, 5.832, 23.183], [6.43, 4.087, 23.607], [7.41, 4.099, 20.226], [7.064, 8.26, 12.318], [1.18, 4.083, 23.61], [2.328, 2.335, 23.183], [7.63, 8.017, 19.528], [8.825, 2.334, 21.598], [5.122, 0.769, 19.877], [7.183, 0.538, 15.966], [10.239, 7.583, 22.079], [7.577, 2.335, 23.184], [2.346, 7.463, 14.759], [0.419, 2.278, 19.139], [1.183, 7.583, 23.604], [4.99, 7.587, 22.079], [6.104, 9.336, 21.794], [10.603, 2.009, 17.117], [8.416, 1.959, 16.881], [1.064, 5.417, 17.126], [1.182, 0.585, 23.606], [8.824, 5.838, 21.597], [3.339, -0.412, 15.384], [2.825, 4.134, 14.044], [7.886, 5.883, 19.614], [3.623, 4.088, 23.555], [4.328, 5.827, 19.122], [0.853, 5.831, 21.794], [4.019, 1.703, 16.815], [6.908, 7.1, 16.374], [6.553, 2.584, 17.794], [9.185, 9.413, 19.338], [9.654, 7.246, 15.578], [0.855, 2.335, 21.793], [3.574, 9.334, 21.596], [10.499, -0.141, 14.928], [10.24, 4.083, 22.08], [5.691, 9.243, 17.565], [7.601, 0.162, 19.706], [7.065, 2.254, 19.733], [9.302, 5.791, 18.231], [8.874, 0.588, 23.555], [2.326, 9.333, 23.18], [9.796, 5.41, 16.197], [1.995, 3.754, 19.031], [4.281, 7.048, 17.046], [10.24, 0.586, 22.08], [6.432, 0.585, 23.609], [7.576, 5.836, 23.182], [3.705, 2.663, 18.681], [3.624, 7.585, 23.554], [0.782, 5.594, 19.088], [3.624, 0.587, 23.548], [10.534, 7.715, 19.903], [8.871, 4.086, 23.552], [4.99, 4.086, 22.08], [5.593, 8.877, 15.144], [8.875, 7.586, 23.555], [8.824, 9.337, 21.598], [5.19, 0.728, 15.516], [6.104, 2.336, 21.795], [3.575, 5.836, 21.597], [6.433, 7.588, 23.606], [1.635, 9.271, 17.751], [0.851, 9.334, 21.794], [2.458, 6.688, 19.221], [4.992, 0.585, 22.078], [7.578, 9.336, 23.184], [6.103, 5.837, 21.792], [2.22, 1.245, 18.769], [4.637, 5.056, 12.891], [9.123, -0.579, 17.48], [10.722, 8.187, 13.924], [10.634, 0.374, 12.422], [4.498, 1.266, 10.864], [8.107, 8.936, 15.81], [0.405, 6.75, 12.374], [3.776, 8.57, 13.722], [10.282, 4.098, 20.02], [4.849, 7.743, 19.962], [6.185, 4.664, 16.551], [2.099, 8.786, 19.724], [2.927, 5.595, 15.849], [10.479, 0.396, 19.978], [6.251, 5.756, 18.516], [6.228, 2.509, 14.582], [8.84, 1.788, 13.964], [4.722, 3.966, 19.954], [5.816, 6.916, 12.833], [1.787, 0.421, 16.622]]}, "notes_on_the_results": {"known_limit": "Where our DFT code holds a lanthanide's 4f shell in the core, it uses pslibrary's PAW files with an added f projector. That projector was set by agreement with VASP, so a repeat in VASP isn't wholly independent. "}, "run_times": ["melt and quench of 2 cells with the learned potential PET-MAD, 64 runs (165 atoms): 2,135 to 6,013 s each on 4 vCPUs (AMD EPYC, Intel Xeon).", "r²SCAN relaxation in our DFT code, 128 runs (165 atoms): 300 to 4,334 s each on 16 vCPUs (AMD EPYC, Intel Xeon).", "HSE06 single point in our DFT code, 4 runs (165 atoms): 596 to 1,143 s each on 16 vCPUs (AMD EPYC, Intel Xeon)."]}